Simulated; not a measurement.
{"formula": "Ag2TiF6", "space_group": "P4_2/mnm", "property": "spin–orbit splittings at the band edges", "method": {"name": "r²SCAN with spin–orbit coupling", "program": "dft", "known_error": "In our tests on 11 semiconductors with no atom heavier than tellurium, r²SCAN's split-off energies were typically 5% under the measured ones (in Carrier and Wei, arXiv:cond-mat/0403409), while its gaps are usually too narrow, and its spin splittings have had only one test against measurement (Sakano et al., arXiv:1205.3005)."}, "notes": ["The bands, and so the gap, were made self-consistent with spin–orbit coupling, with no atom moved.", "The crystal has an inversion, which with time reversal keeps every level twofold, so no band's spins are split.", "The remaining notes are on the crystal's structure and ground state.", "r²SCAN puts Cu's and Ag's filled d levels too high, so such a compound's gap is typically 1 to 2 eV too narrow, and can close."], "values": {"r²SCAN_gap_without_the_coupling_eV": 2.61, "r²SCAN_gap_with_the_coupling_eV": 2.54, "valence_top_at": "Γ", "conduction_bottom_at": "Γ", "valence_spin_splitting_meV": 0, "valence_spin_splitting_coefficient_α_eV_Å": 0, "conduction_spin_splitting_meV": 0, "conduction_spin_splitting_coefficient_α_eV_Å": 0}, "structure": {"cell": {"a": 5.188, "c": 10.321}, "sites": [["Ag", "4e", 0, 0, 0.3406], ["Ti", "2a", 0, 0, 0], ["F", "4f", 0.2548, 0.2548, 0], ["F", "8j", 0.3226, 0.3226, 0.3683]], "relaxed_in": "r²SCAN", "starting_structure": "a calculated one from the Alexandria database"}, "ground_state": {"method": "r²SCAN", "program": "dft", "energy_above_hull_meV_per_atom": 11, "magnetic_order": "none"}, "notes_on_the_results": {"notes": ["Without the coupling, neither edge is a threefold level that lies clear of the other bands, so no split-off energy is given.", "The remaining notes are on the crystal's structure and ground state.", "The crystal lies 11 meV per atom above another structure of this formula, one built by analogy with a form of Li₂HfF₆, in space group P-31m."]}, "run_times": {"this_property": ["r²SCAN+SOC single point with band energies (18 atoms, 36 k-points, with a search for the band edges over many further k-points): 14 s on 16 vCPUs (AMD EPYC)."]}}